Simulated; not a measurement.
{"formula": "NaCl", "space_group": "Pm-3m", "property": "spin–orbit splittings at the band edges", "method": {"name": "r²SCAN with spin–orbit coupling", "program": "dft", "known_error": "In our tests on 11 semiconductors with no atom heavier than tellurium, r²SCAN's split-off energies were typically 5% under the measured ones (in Carrier and Wei, arXiv:cond-mat/0403409), while its gaps are usually too narrow, and its spin splittings have had only one test against measurement (Sakano et al., arXiv:1205.3005)."}, "notes": ["The bands, and so the gap, were made self-consistent with spin–orbit coupling, with no atom moved.", "The crystal has an inversion, which with time reversal keeps every level twofold, so no band's spins are split.", "The remaining notes are on the crystal's structure and ground state.", "A real form can lie above another if it is made at high pressure or temperature. DFT can also misrank two forms, as r²SCAN puts rutile above anatase, and hcp Co above bcc.", "The gap of a halide in r²SCAN is typically 25 to 35% too narrow, by our tests."], "values": {"r²SCAN_gap_without_the_coupling_eV": 4.91, "r²SCAN_gap_with_the_coupling_eV": 4.91, "valence_top_at": "M", "conduction_bottom_at": "Γ", "valence_spin_splitting_meV": 0, "valence_spin_splitting_coefficient_α_eV_Å": 0, "conduction_spin_splitting_meV": 0, "conduction_spin_splitting_coefficient_α_eV_Å": 0}, "measured": ["Measured on NaCl (Fm-3m): band gap 8.75 eV.", "Measured on NaCl (Fm-3m): band gap 8.5 eV.", "Measured on NaCl (rocksalt, Fm-3m): band gap 8.4 eV (80 K, direct, Γ15(3/2)-Γ1 interband threshold, optical absorption)."], "structure": {"cell": {"a": 3.461}, "sites": [["Na", "1a", 0, 0, 0], ["Cl", "1b", 0.5, 0.5, 0.5]], "relaxed_in": "r²SCAN", "starting_structure": "a calculated one from the Materials Project"}, "ground_state": {"method": "r²SCAN", "program": "dft", "energy_above_hull_meV_per_atom": 160, "magnetic_order": "none"}, "notes_on_the_results": {"notes": ["Without the coupling, neither edge is a threefold level that lies clear of the other bands, so no split-off energy is given.", "The remaining notes are on the crystal's structure and ground state.", "The crystal lies 160 meV per atom above another structure of this formula, a measured one (COD 4300180) in space group Fm-3m."]}, "run_times": {"this_property": ["r²SCAN+SOC single point with band energies (2 atoms, 256 k-points, with a search for the band edges over many further k-points): 7 s on 4 vCPUs (Intel Xeon)."]}}